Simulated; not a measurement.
{"formula": "Tl5Te2Br", "space_group": "I4/mcm", "property": "relaxed structure and formation energy", "method": {"name": "r²SCAN+rVV10", "program": "our DFT code", "known_error": "On compounds with a large volume per atom in our tests, it missed measured formation enthalpies by 0.06 eV per atom and volumes by 1.7% on average. Its competing phases and elements may have used one too. Put on one zero, their energies agreed within 0.13 meV per atom in nine of ten, but about one magnetic run in fifty ended in another state."}, "notes": ["A learned potential took the relaxation's first steps, and DFT finished it. No distortion of lower symmetry was looked for, except any that an order of spins or orbitals brings, so the crystal may be unstable against one.", "The values with spin–orbit coupling rest on a further run, with no atom moved. All the others leave it out. In our tests on six compounds, our DFT code and VASP differed by 0.01 eV per atom on average in the coupling's effect on the formation energy.", "The hull is built from a list of measured and predicted phases of these elements, in the same method. Most of those were relaxed by a learned potential and then loosely by DFT, which in a few left the potential's cell as it was.", "Without spin–orbit coupling, which lowers free atoms of Tl, Pb, Bi and Po, the cohesive energy is too high.", "A label such as Tl1 counts that element's sites, in the structure's order.", "The formation energy is relative to hcp Tl, trigonal Te and solid Br₂.", "Our list of phases has no other structure of this formula, so none was compared.", "Its two gaps alone don't show whether spin–orbit coupling has inverted the bands.", "With spin–orbit coupling a gap in r²SCAN+rVV10 is usually too narrow, unless the bands are inverted, so it needn't be nearer the real one than the gap without."], "caution": "Some of these results are doubtful; see the notes after them.", "structure": {"cell": {"a": 9.011, "c": 12.923}, "sites": [["Tl", "4c", 0, 0, 0], ["Tl", "16l", 0.1474, 0.6474, 0.1542], ["Te", "8h", 0.3437, 0.8437, 0], ["Br", "4a", 0, 0, 0.25]], "relaxed_in": "r²SCAN+rVV10", "before_relaxation": {"source": "a calculated one from the Materials Project", "space_group": "I4/mcm", "cell": {"a": 9.129, "c": 13.158}, "sites": [["Tl", "4c", 0, 0, 0], ["Tl", "16l", 0.1472, 0.6472, 0.1515], ["Te", "8h", 0.3429, 0.8429, 0], ["Br", "4a", 0, 0, 0.25]]}}, "values": {"formation_energy_eV_per_atom": -0.503, "energy_above_hull_meV_per_atom": 0, "cohesive_energy_eV_per_atom": 2.79, "band_gap_eV": 0.22, "gap_is_direct": true, "least_direct_gap_eV": 0.22, "density_g_per_cm3": 8.59, "volume_Å3_per_atom": 32.79, "magnetic_order": "none", "formation_energy_with_spin_orbit_eV_per_atom": -0.438, "band_gap_with_spin_orbit_eV": 0.07, "least_direct_gap_with_spin_orbit_eV": 0.07, "dimensions_of_bonding": 3, "is_polar": false, "nearest_neighbours_Å": {"Tl–Te": 3.2, "Tl–Br": 3.23}, "neighbours": {"Tl1": "2 Br at 3.23 Å and 4 Te at 3.40 Å [TlBr₂Te₄ octahedron]", "Tl2": "3 Te (1 at 3.20 and 2 at 3.39 Å), 4 Tl (1 at 3.60, 2 at 3.63 and 1 at 3.76 Å) and 2 Br at 3.66 Å", "Te": "8 Tl (2 at 3.20, 4 at 3.39 and 2 at 3.40 Å)", "Br": "10 Tl (2 at 3.23 and 8 at 3.66 Å, the nearest two 180° apart)"}, "lowest_mixture_of_other_formulas": [{"formula": "Tl2Te", "space_group": "C2/c", "share_of_atoms": 0.75, "formation_energy_eV_per_atom": -0.342, "structure_is_from": "the Materials Project"}, {"formula": "TlBr", "space_group": "Pm-3m", "share_of_atoms": 0.25, "formation_energy_eV_per_atom": -0.954, "structure_is_from": "the Materials Project"}], "energy_above_that_mixture_meV_per_atom": -8}, "measured": ["Measured: formation enthalpy -343.9 kJ/mol (298 K, EMF measurements).", "Measured: formation enthalpy -344.5 kJ/mol (298 K, EMF)."], "notes_on_the_results": {"notes": ["With a gap as narrow as this crystal's, r²SCAN+rVV10 can put the wrong valley lowest, as it does in Ge.", "Through its 4 Te and 2 Br, Tl1 shares faces with 8 Tl, and corners with 22 Tl (Tl–Br/Te–Tl 110 to 180°). Through its 3 Te and 2 Br, Tl2 shares faces with 3 Tl, edges with 7 Tl, and corners with 16 Tl (Tl–Br/Te–Tl 60 to 146°).", "The relaxed crystal is itself among the listed phases, one from the Materials Project, and the Materials Project or the COD lists a sample in its space group.", "No moments survive from a start with parallel spins.", "The band gap is direct, at Γ.", "In r²SCAN+rVV10, a gap as narrow as this crystal's is often half the real one, or less."]}, "run_times": {"relaxation_and_ground_state": ["Our DFT code, r²SCAN+rVV10 single point, 4 runs (16 atoms): from 7 s (3×3×3 k-mesh, light settings) to 19 s (16 k-points, spin-polarised) on 4 vCPUs (AMD EPYC), summing to 56 s.", "Our DFT code, r²SCAN+rVV10 relaxation, 2 runs (16 atoms, 75 k-points): 7 s (2 steps) and 15 s (7 steps) on 16 vCPUs (AMD EPYC).", "Our DFT code, r²SCAN+rVV10 single point with band energies (16 atoms, 75 k-points, bands at 34 k-points): 11 s on 16 vCPUs (AMD EPYC).", "Our DFT code, r²SCAN+rVV10 single point with band energies (16 atoms, 75 k-points, bands at 3 k-points): 20 s on 4 vCPUs (AMD EPYC).", "Our DFT code, r²SCAN+rVV10+SOC single point with band energies, 2 runs (16 atoms, 3×3×3 k-mesh): 13 s (bands at 7 k-points) and 13 s (with a search for the band edges over many further k-points) on 16 vCPUs (AMD EPYC).", "Together these used 21 vCPU-minutes."]}}